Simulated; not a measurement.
{"formula": "FeSbO2F2", "space_group": "C2/c", "property": "phonon spectrum", "method": {"name": "harmonic phonons by finite displacements in r²SCAN+U", "program": "The DFT code for the forces and phonopy 4.13 for the interpolation, with our own scripts for the force constants and sums", "known_error": "In our tests of r²SCAN on magnetic insulators, mostly with a U, the highest optical frequency at Γ, without any longitudinal shift, was typically 1% from the measured one and at worst 35% (17 crystals), and the entropy, which lacks the spins' part, up to 22% too low (4)."}, "notes": ["The force constants are from frozen waves at 6 distinct wavevectors, on a superlattice that is at least 9 Å across.", "The LO–TO splitting is from Born charges and ε∞ found by perturbation theory with PBEsol+U, on the crystal as relaxed in PBEsol+U, with a U of 3.5 eV on Fe, so the longitudinal modes and the highest frequency are less sure than the rest.", "On a superlattice under 10 Å across the displacements may be off by 5% or more, since it has few of the long waves on which they rest.", "The sums over the modes are given whether or not the crystal survives to each temperature, and leave out anharmonicity, thermal expansion and the spins' part.", "An instability between the calculated wavevectors could be missed, as could a weak one to a uniform strain.", "The Debye temperature is that of a Debye spectrum with the same mean frequency, and can lie far from the usual one, which rests on the sound waves.", "The dispersion's lines are in the reciprocal axes of the conventional cell, and run from Γ up to the wave that doubles the primitive cell. A point with * is interpolated, which is least sure for the lowest branches, and can make a real mode imaginary. At ζ = 0 the longitudinal modes have their shift for that direction. On a superlattice under 10 Å across, a low mode with * can be off by half or more, as one was in our test of HfVGe.", "Wavevectors q are in the reciprocal axes of the conventional cell.", "The values leave out spin–orbit coupling.", "The remaining notes are on the crystal's structure and ground state.", "In our tests on oxides, the gap in r²SCAN with a U missed measured ones by 0.5 eV on average, and was about as often too wide as too narrow.", "r²SCAN+U can choose the wrong magnetic order, or give one to a crystal that really has none."], "values": {"has_imaginary_modes": false, "highest_frequency_cm-1": 734, "optical_frequencies_at_gamma_cm-1": [92, 104, 119, 130, 159, 186, 189, 199, 202, 210, 216, 217, 233, 233, 259, 294, 295, 307, 323, 336, 352, 352, 384, 430, 432, 441, 454, 458, 460, 551, 627, 678, 707], "frequencies_at_zone_boundary_cm-1": {"q = (1, 0, 0)": [62, 69, 85, 94, 110, 119, 152, 152, 157, 169, 176, 196, 208, 212, 224, 240, 261, 264, 274, 292, 322, 349, 352, 352, 382, 392, 401, 418, 438, 441, 476, 535, 617, 667, 668, 734], "q = (1/2, 1/2, 0)": [65, 67, 102, 119, 123, 125, 139, 148, 160, 190, 200, 205, 207, 211, 229, 238, 272, 279, 283, 283, 303, 314, 335, 341, 371, 402, 415, 428, 442, 454, 481, 482, 596, 652, 693, 707], "q = (1/2, 1/2, 1/2)": [69, 81, 85, 117, 129, 139, 154, 160, 165, 174, 181, 188, 190, 195, 215, 242, 246, 277, 288, 312, 325, 331, 356, 372, 372, 398, 415, 426, 432, 453, 478, 509, 577, 657, 681, 702], "q = (1, 0, 1/2)": [76, 76, 121, 121, 137, 137, 142, 142, 165, 165, 186, 186, 210, 210, 258, 258, 279, 279, 287, 287, 303, 303, 337, 337, 368, 368, 417, 417, 456, 456, 515, 515, 648, 648, 684, 684], "q = (0, 0, 1/2)": [77, 77, 85, 85, 139, 139, 157, 157, 171, 171, 186, 186, 206, 206, 257, 257, 278, 278, 296, 296, 309, 309, 331, 331, 396, 396, 418, 418, 468, 468, 476, 476, 625, 625, 697, 697]}, "dispersion_cm-1": {"(ζ, 0, 0)": {"ζ = 0": [0, 0, 0, 97, 104, 119, 130, 177, 186, 199, 202, 205, 210, 216, 223, 233, 233, 259, 294, 295, 320, 325, 336, 352, 384, 404, 430, 437, 441, 454, 458, 460, 627, 678, 684, 707], "ζ = 1/2*": [41, 44, 87, 91, 97, 116, 128, 175, 175, 176, 194, 200, 210, 211, 223, 232, 248, 266, 287, 291, 323, 335, 344, 353, 383, 400, 413, 423, 440, 443, 469, 503, 626, 672, 673, 723], "ζ = 1": [62, 69, 85, 94, 110, 119, 152, 152, 157, 169, 176, 196, 208, 212, 224, 240, 261, 264, 274, 292, 322, 349, 352, 352, 382, 392, 401, 418, 438, 441, 476, 535, 617, 667, 668, 734]}, "(0, ζ, 0)": {"ζ = 0": [0, 0, 0, 92, 104, 119, 131, 159, 189, 199, 202, 203, 210, 217, 217, 233, 233, 277, 294, 295, 307, 323, 351, 352, 361, 384, 430, 432, 454, 458, 459, 489, 551, 678, 693, 707], "ζ = 1/2*": [65, 88, 93, 102, 122, 125, 136, 149, 181, 184, 191, 207, 210, 212, 228, 236, 273, 277, 281, 287, 306, 316, 325, 344, 371, 401, 416, 434, 440, 453, 456, 519, 576, 670, 676, 712], "ζ = 1": [62, 69, 85, 94, 110, 119, 152, 152, 157, 169, 176, 196, 208, 212, 224, 240, 261, 264, 274, 292, 322, 349, 352, 352, 382, 392, 401, 418, 438, 441, 476, 535, 617, 667, 668, 734]}, "(0, 0, ζ)": {"ζ = 0": [0, 0, 0, 102, 104, 119, 130, 159, 186, 196, 199, 202, 210, 216, 229, 233, 233, 259, 294, 295, 321, 336, 343, 352, 384, 405, 430, 441, 454, 458, 460, 492, 613, 627, 678, 707], "ζ = 1/4*": [47, 48, 69, 99, 118, 133, 137, 157, 176, 188, 192, 197, 202, 226, 226, 237, 265, 269, 294, 308, 312, 328, 334, 337, 396, 404, 405, 434, 456, 464, 474, 488, 618, 628, 686, 705], "ζ = 1/2": [77, 77, 85, 85, 139, 139, 157, 157, 171, 171, 186, 186, 206, 206, 257, 257, 278, 278, 296, 296, 309, 309, 331, 331, 396, 396, 418, 418, 468, 468, 476, 476, 625, 625, 697, 697]}}, "density_of_states": {"bin_width_cm-1": 40, "percent_of_modes": [0, 5, 7, 10, 12, 9, 7, 8, 7, 6, 7, 7, 2, 1, 2, 2, 3, 4, 0]}, "mean_frequency_cm-1": 308, "mean_frequency_by_element_cm-1": {"Fe": 263, "Sb": 161, "O": 427, "F": 284}, "debye_temperature_of_the_mean_frequency_K": 591, "widest_gap_cm-1": 0, "zero_point_energy_meV_per_atom": 57.3, "vibrational_free_energy_meV_per_atom": {"50 K": 57, "100 K": 55, "200 K": 45, "298 K": 26, "600 K": -70, "1000 K": -253}, "vibrational_entropy_J_per_K_mol_atoms": {"50 K": 1.5, "100 K": 5.6, "200 K": 14.6, "298 K": 22.1, "600 K": 37.6, "1000 K": 49.9}, "isochoric_heat_capacity_J_per_K_mol_atoms": {"50 K": 3.3, "100 K": 9.2, "200 K": 16.8, "298 K": 20.3, "600 K": 23.6, "1000 K": 24.4}, "isochoric_specific_heat_at_298_K_J_per_g_K": 0.492, "mean_on_site_force_constant_N_per_m": {"Fe": 272, "Sb": 279, "O": 203, "F": 109}, "rms_displacement_along_one_axis_at_298_K_Å": {"Fe": 0.07, "Sb": 0.078, "O": 0.088, "F": 0.102}, "rms_displacement_along_one_axis_at_0_K_Å": {"Fe": 0.039, "Sb": 0.035, "O": 0.057, "F": 0.063}, "rms_displacement_by_axis_at_298_K_Å": {"Fe": {"a": 0.066, "b": 0.072, "c": 0.07}, "Sb": {"a": 0.075, "b": 0.076, "c": 0.083}, "O": {"a": 0.073, "b": 0.103, "c": 0.084}, "F": {"a": 0.105, "b": 0.104, "c": 0.1}}}, "structure": {"cell": {"a": 11.918, "b": 4.987, "c": 5.514, "beta": 103.85}, "sites": [["Fe", "4c", 0.25, 0.25, 0], ["Sb", "4e", 0, 0.1835, 0.25], ["O", "8f", 0.0979, 0.0886, 0.9706], ["F", "8f", 0.1975, 0.4507, 0.6809]], "relaxed_in": "r²SCAN+U (U = 2.5 eV on Fe)", "starting_structure": "a measured one from the Crystallography Open Database"}, "ground_state": {"method": "r²SCAN+U", "program": "dft", "energy_above_hull_meV_per_atom": 0, "magnetic_order": "antiferromagnetic"}, "notes_on_the_results": {"notes": ["The optical frequencies at Γ are without the shift of the longitudinal modes, which takes none above the highest.", "The zone's boundary is listed only where a wave doubles the cell. The softest mode there has 84% of its kinetic energy on Sb, and moves the atoms mostly along c. Sb moves furthest.", "The spectrum has no gap wider than 6 cm⁻¹.", "The forces are those of its calculated antiferromagnetic order at 0 K."]}, "run_times": {"this_property": ["r²SCAN+U single point, 92 runs (spin-polarised): from 19 s (24 atoms, 96 k-points) to 89 s (48 atoms, 48 k-points) on 16 vCPUs (AMD EPYC), summing to 72 min.", "PBEsol+U single point (24 atoms, 32 k-points, spin-polarised): 13 s on 4 vCPUs (AMD EPYC).", "PBEsol+U single point (24 atoms, 140 k-points, spin-polarised): 14 s on 16 vCPUs (AMD EPYC).", "PBEsol+U relaxation (24 atoms, 32 k-points, spin-polarised, 6 steps): 14 s on 16 vCPUs (AMD EPYC).", "PBEsol+U single point with band energies, 3 runs (24 atoms, 140 k-points, spin-polarised): from 12 s (bands at 9 k-points) to 32 s (bands at 94 k-points) on 16 vCPUs (AMD EPYC), summing to 66 s.", "PBEsol+U DFPT permittivity and Born charges with their ground state (24 atoms, 80 k-points, 320-point k-mesh for the field's response in a reduced basis, spin-polarised): 6.7 min on 32 vCPUs (AMD EPYC).", "phonopy, phonon spectrum and thermal properties from given force constants (12 atoms): 5 s on 4 vCPUs (AMD EPYC).", "phonopy, phonon density of states from given force constants (12 atoms): 3 s on 4 vCPUs (AMD EPYC).", "phonopy, phonon dispersion from given force constants (12 atoms): 2 s on 4 vCPUs (AMD EPYC).", "Together these used 23 vCPU-hours."]}}